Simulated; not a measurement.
{"formula": "MnRuRhAl", "space_group": "F-43m", "property": "Mössbauer parameters", "of": {"nucleus": "99Ru"}, "method": {"name": "r²SCAN", "program": "dft", "known_error": "In our tests its isomer shifts missed 11 measured ones by 0.06 mm/s on average, of a range of 1.9."}, "notes": ["The parameters are for atoms at rest. Velocities are for the γ ray of 89.4 keV. The coupling is eQVzz, for the excited level's tabulated quadrupole moment Q of +231 mb (Stone, IAEA, INDC(NDS)-0833, 2021).", "The hyperfine field rests on the calculated magnetic order, leaves out its orbital and dipolar parts, which can be as large, and isn't given as a value. In our tests on two oxides, with parallel spins, it was 0.9 and 2.9 times the measured one.", "The isomer shift is against Ru metal, from the density at the nucleus by a straight line that is fitted to the measured shifts of 11 sites. Four of those are complex ions, which we calculated in salts of our own choice. We haven't compared this nucleus's calculated couplings with measured ones.", "The gradients are those of the magnetic state, whose order, uneven filling of the orbitals or slight distortion can give a site a gradient or an asymmetry that the structure's symmetry forbids.", "The remaining notes are on the crystal's structure and ground state.", "r²SCAN can give a metal moments that are too large, or that the real one lacks, and can choose the wrong order."], "caution": "The crystal's structure or ground state is in some doubt; see the notes after the results.", "values": {"sites": {"Ru": {"isomer_shift_mm_per_s": -0.34, "quadrupole_coupling_mm_per_s": -0.03, "Vzz_1e21_V_per_m2": -0.4, "asymmetry": 0, "Vzz_axis": "along ⟨111⟩ (along its bonds to Al and Mn)", "contact_hyperfine_field_T": null}}}, "structure": {"cell": {"a": 5.982}, "sites": [["Mn", "4a", 0, 0, 0], ["Ru", "4c", 0.25, 0.25, 0.25], ["Rh", "4d", 0.75, 0.75, 0.75], ["Al", "4b", 0.5, 0.5, 0.5]], "relaxed_in": "r²SCAN", "starting_structure": "a calculated one from the Alexandria database"}, "ground_state": {"method": "r²SCAN", "program": "dft", "energy_above_hull_meV_per_atom": 8, "magnetic_order": "antiferromagnetic"}, "notes_on_the_results": {"notes": ["At Ru the calculation gives a contact hyperfine field of size 3.0 T.", "By Löwdin's projections, Ru's d orbitals hold 7.58 electrons, and dxy + dx²−y² − (dxz + dyz)/2 − dz² is +0.01, with z along the axis of Vzz. These counts move charge from anions to cations, so they compare only between sites with like neighbours, and to about 0.03 electron. A positive imbalance makes Vzz more positive, but uneven p orbitals, which aren't counted, often outweigh it.", "The structure's symmetry would allow no gradient at Ru, but the magnetic order, or a distortion too slight to be shown, breaks that symmetry.", "The remaining notes are on the crystal's structure and ground state.", "In its magnetic order, a distortion shifts atoms by up to 0.01 Å, which is averaged out in the structure that is given."]}, "run_times": {"this_property": ["r²SCAN single point with electric field gradients, 2 runs (8 atoms, spin-polarised): 27 s (1,728 k-points) and 49 s (4,000 k-points) on 16 vCPUs (AMD EPYC).", "r²SCAN single point (8 atoms, 864 k-points, spin-polarised): 47 s on 4 vCPUs (AMD EPYC).", "Together these used 23 vCPU-minutes."]}}